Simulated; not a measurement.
{"formula": "MnHfTe4", "space_group": "P2/m", "property": "Bader charges", "method": {"name": "r²SCAN+rVV10, with Bader's analysis of the density", "program": "our DFT code", "known_error": "In our tests on over 100 crystals, our DFT code's and VASP's mean charges of an element differed by 0.01 e in the median, and by about 0.3 e at most, in perchlorates, where our DFT code's match a calculation with all the electrons."}, "notes": ["Sites are numbered by element in the order of the structure's list, and are given only where an element's atoms differ by 0.05 e or more.", "A Bader charge is not an oxidation state: in a salt it's usually smaller, and in an alloy it also counts how the atoms share the space.", "Our own script averages the atoms' charges, and gives any maximum of the density on a bond between two like atoms of a non-metal or metalloid to those atoms.", "Electrons between the atoms, as in an electride, count as an atom's unless the density has a maximum there.", "The values leave out spin–orbit coupling.", "The remaining notes are on the crystal's structure and ground state.", "r²SCAN+rVV10 can give a metal moments that are too large, or that the real one lacks, and can choose the wrong order."], "structure": {"cell": {"a": 6.734, "b": 3.945, "c": 6.532, "beta": 91.16}, "sites": [["Mn", "1a", 0, 0, 0], ["Hf", "1e", 0.5, 0.5, 0], ["Te", "2m", 0.3232, 0, 0.7347], ["Te", "2n", 0.1565, 0.5, 0.2463]], "relaxed_in": "r²SCAN+rVV10", "starting_structure": "a calculated one from the Alexandria database"}, "values": {"mean_charges_e": {"Mn": 0.89, "Hf": 1.8, "Te": -0.67}, "charges_of_unlike_sites_e": {"Te1": -0.74, "Te2": -0.61}, "mean_basin_volumes_Å3": {"Mn": 12.7, "Hf": 14.7, "Te": 36.5}}, "ground_state": {"method": "r²SCAN+rVV10", "program": "our DFT code", "energy_above_hull_meV_per_atom": 50, "magnetic_order": "ferromagnetic"}, "run_times": {"this_property": ["Our DFT code, r²SCAN+rVV10 single point with Bader charges (6 atoms, 512 k-points, spin-polarised): 34 s on 16 vCPUs (AMD EPYC)."]}}